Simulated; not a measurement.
{"series": "Knocking the modifier's own atom off bare Mo(110), along the normal (18 in the cell, or 21.5 per nm²)", "what_changes": "the modifier, and with it the site", "about": "These values are gathered from the members' own records, and the series may have further members that aren't given here. A pair of members is compared in the methods that have both. The methods disagree on it if two put it in opposite orders, each by more than any stated margin, and it's otherwise too close to tell if one is within that margin. Signs are counted likewise. A percentage is null where the mean size is within the margin. Agreement between methods doesn't show that they're right.", "quantities": [{"quantity": "the least kick that takes it off, in eV", "methods_and_checks": ["Molecular dynamics in r²SCAN in VASP, on few k-points, with each threshold found to within 3%. Where surfaces are compared, each has one site, chosen for its few bonds to the host, and beside a foreign atom if any is. It needn't be the easiest site. A group's atoms all get the same velocity, and the threshold for a recoil of just one of them could be quite different. A sample was searched again in other functionals. Three thresholds in r²SCAN were checked against electron-beam damage. A threshold's largest part is the energy to free an atom, which was checked by 24 elements' cohesive energies, without zero-point or spin–orbit terms. In r²SCAN those are a mean of 0.36 eV (6%) off, and the differences between elements 0.51 eV (25%), of which 94% have the right sign. The three thresholds meet the marks that were set beforehand, but those differences miss theirs, of 20%, so a comparison between elemental solids is rough."], "members": [{"member": "added F: F from atom 69, with 1 bond to Mo", "r²SCAN": 5.59}, {"member": "added H: H from atom 37, with 2 bonds to Mo", "r²SCAN": 2.66}]}, {"quantity": "the frozen removal energy, in eV", "methods_and_checks": ["In VASP, on few k-points. The energy to take the kicked atoms far away with every atom frozen, theirs and the slab's, as single points on the r²SCAN structure. The slab and the free atoms are each neutral, and each the lowest that a few starting spins led to. The other methods start from r²SCAN's electronic states, and only rVV10 has long-range dispersion. Nothing relaxes, so it's more than a desorption energy. It can't be measured."], "members": [{"member": "added F: F from atom 69, with 1 bond to Mo", "r²SCAN": 5.26, "r²SCAN+rVV10": 5.3, "PBEsol": 5.92, "RPBE": 5.17}, {"member": "added H: H from atom 37, with 2 bonds to Mo", "r²SCAN": 2.63, "r²SCAN+rVV10": 2.68, "PBEsol": 2.79, "RPBE": 2.42}], "agreement": {"margin": 0.1, "all methods": {"on_each_member's_sign": {"agree": 2, "disagree": 0}, "on_each_pair's_order": {"agree": 1, "disagree": 0}}, "r²SCAN+rVV10 against r²SCAN": {"on_each_member's_sign": {"agree": 2, "disagree": 0}, "on_each_pair's_order": {"agree": 1, "disagree": 0}, "mean_difference": 0.045, "mean_absolute_difference_as_percent_of_the_mean_size": 1.1, "mean_absolute_difference_in_changes_between_members_as_percent_of_their_mean_size": 0.4}, "PBEsol against r²SCAN": {"on_each_member's_sign": {"agree": 2, "disagree": 0}, "on_each_pair's_order": {"agree": 1, "disagree": 0}, "mean_difference": 0.41, "mean_absolute_difference_as_percent_of_the_mean_size": 10.4, "mean_absolute_difference_in_changes_between_members_as_percent_of_their_mean_size": 19.0}, "RPBE against r²SCAN": {"on_each_member's_sign": {"agree": 2, "disagree": 0}, "on_each_pair's_order": {"agree": 1, "disagree": 0}, "mean_difference": -0.15, "mean_absolute_difference_as_percent_of_the_mean_size": 3.8, "mean_absolute_difference_in_changes_between_members_as_percent_of_their_mean_size": 4.6}}}]}